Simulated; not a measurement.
{"formula": "InAl2As3", "space_group": "Cc", "property": "point defect", "of": {"defect": "O on As's site", "site": ["As", "4a", 0.1367, 0.0926, 0.3901]}, "method": {"name": "HSE06 supercell at one k-point, with the atoms held where r²SCAN+rVV10 left them after a search in PBEsol, and corrected for its size", "program": "VASP 6.6.1, with our DFT code for the band gap and the permittivities, and pydefect 0.10.1 for the correction", "known_error": "Twenty donors' levels were 0.13 eV from measured ones on average, but the eight deeper than 0.1 eV were 0.3 off and the worst 1.2."}, "notes": ["Charges from +1 to −3 were calculated, in a supercell of 48 atoms whose images lie 10.8 Å apart. There, at one mean-value k-point, away from Γ, VASP relaxed 20 defect structures with PBEsol, and then, with r²SCAN+rVV10, the best at each charge that the defect held. A relaxation stops, often at its first step in the second functional, once it is predicted to gain under 4 meV more in the first or 8 meV in the second, and that gain is counted. One that runs out of steps may have up to 50 meV left. The size correction (after Kumagai and Oba) uses a static permittivity of 11.4 to 11.6 by axis. Of three sites it is on the one that is lowest at a charge of +1, by 0.12 and 0.15 eV in PBEsol. Its other charges were started only there, and on another site its levels may differ.", "Only the nearest neighbours are listed, so longer bonds may be left out.", "The remaining notes are on the crystal's structure and ground state.", "The gap in r²SCAN+rVV10 is typically 20 to 30% too narrow, by our tests."], "structure": {"cell": {"a": 7.094, "b": 12.304, "c": 7.09, "beta": 109.35}, "sites": [["In", "4a", 0, 0.0862, 0], ["Al", "4a", 0.0007, 0.2534, 0.5007], ["Al", "4a", 0.0006, 0.4172, 1], ["As", "4a", 0.1075, 0.4178, 0.3675], ["As", "4a", 0.1329, 0.2605, 0.8693], ["As", "4a", 0.1367, 0.0926, 0.3901]], "relaxed_in": "r²SCAN+rVV10", "starting_structure": "a calculated one from the Alexandria database"}, "values": {"host_band_gap_eV": 2.04, "stable_charges": [1, -1], "transition_levels": [{"charges": "+1/-1", "above_valence_band_eV": 0.95, "below_conduction_band_eV": 1.08}]}, "ground_state": {"method": "r²SCAN+rVV10", "program": "our DFT code", "energy_above_hull_meV_per_atom": 3, "magnetic_order": "none"}, "notes_on_the_results": {"notes": ["VASP then ran HSE06 on four of the defect's structures and on the perfect cell, with the atoms held. Those are the states that were stable in r²SCAN or might become so, and the hybrid hasn't tested any other charge. The valence-band top is the perfect cell's highest level, moved by r²SCAN's step from its k-point to the true top, and the gap of 2.0 eV is HSE06's by our DFT code.", "As the Fermi level rises through the gap, the defect's charge goes from +1 to −1. (+1/−1) lies 0.95 eV above the valence-band top and 1.08 eV below the conduction-band bottom. It takes more than one electron at once (negative U), and there the charge 0 lies 0.19 eV higher.", "Counting from the valence-band top, the study from r²SCAN+rVV10's energies, in the same gap, has (+1/−1) at 0.86 eV.", "At a charge of +1, it has 2 Al at 1.83 Å and 1 In at 2.51 Å, where As had 2 Al at 2.44 Å and 2 In at 2.62 Å (of which 1 In is now 3.53 Å away), and lies 0.5 Å off the site. At a charge of −1, it has 2 Al at 1.75 Å, where As had 2 Al at 2.44 Å and 2 In at 2.62 Å (of which 2 In are now 2.84 to 3.11 Å away), and lies 1.0 Å off the site."]}, "run_times": {"this_property": ["Our DFT code, r²SCAN single point, 2 runs (12 atoms): 22 s (36 k-points) and 24 s (135 k-points) on 4 vCPUs.", "Our DFT code, r²SCAN single point with band energies, 3 runs (12 atoms): from 26 s (4×4×4 k-mesh, bands at 4 k-points) to 30 s (36 k-points, bands at 64 k-points) on 4 vCPUs (Intel Xeon), summing to 83 s.", "Our DFT code, HSE06 single point with band energies (12 atoms, 36 k-points, bands at 2 k-points): 85 s on 16 vCPUs (AMD EPYC).", "Our DFT code, r²SCAN DFPT Γ-point phonons, permittivity and Born charges with their ground state (12 atoms, 60 k-points, 6×6×6 k-mesh for the density and further k-points of its own for the field's response): 10 min on 4 vCPUs (Intel Xeon 6975P-C).", "pydefect, finite-size charge corrections, 27 runs: 2 to 3 s each on 4 vCPUs, summing to 57 s.", "Its runs, timed or not, include those on the perfect crystal, and the semilocal search for the defect's structures."]}}